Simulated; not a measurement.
{"formula": "Cs2RbGaBi2", "space_group": "Ibam", "property": "refractive index and optical absorption", "method": {"name": "r²SCAN+rVV10 by independent particles, moved to HSE06's gap, without excitons, local fields, phonons or spin–orbit coupling", "program": "dft", "known_error": "In our test on PbTe, whose gap spin–orbit coupling nearly closes, this method falsely made it a solar cell of 28% efficiency."}, "notes": ["If p, d or f levels of Bi form a band edge, spin–orbit coupling mixes them, which can brighten a weak or forbidden transition, though not one that parity forbids, and can shrink the spread between polarisations.", "The onsets share the error of HSE06's gap. In our tests on 56 compounds of Tl, Pb or Bi, HSE06 without spin–orbit coupling missed the measured gap by 0.5 eV on average, and was usually too wide.", "The remaining notes are on the crystal's structure and ground state.", "The ground state's two gaps alone don't show whether spin–orbit coupling has inverted the bands.", "Without spin–orbit coupling, the gap in r²SCAN+rVV10 of a compound of Pb, Bi or Po can be far wider than the real one, as it is in PbTe and Bi₂Te₃.", "With spin–orbit coupling a gap in r²SCAN+rVV10 is usually too narrow, unless the bands are inverted, so it needn't be nearer the real one than the gap without."], "caution": "Some of these results are doubtful; see the notes after them.", "structure": {"cell": {"a": 8.628, "b": 16.311, "c": 7.567}, "sites": [["Cs", "8j", 0.2276, 0.3317, 0], ["Rb", "4a", 0, 0, 0.25], ["Ga", "4b", 0.5, 0, 0.25], ["Bi", "8j", 0.1784, 0.5902, 0]], "relaxed_in": "r²SCAN+rVV10", "starting_structure": "a calculated one from the Alexandria database"}, "values": {"refractive_index_at_long_wavelengths": 3.05, "electronic_permittivity": 9.3, "refractive_index_at_589_nm": 3.33, "refractive_index_at_589_nm_by_polarisation": {"along a": 3.39, "along b": 3.06, "along c": 3.56}, "birefringence_at_long_wavelengths": 0.256, "birefringence_at_589_nm": 0.5, "abbe_number": null, "onset_of_direct_absorption_at_1_per_μm_eV": 0.87, "onset_above_band_gap_eV": 0.23, "onset_of_direct_absorption_at_10_per_μm_eV": 1.52, "direct_absorption_at_589_nm_per_μm": 22, "efficiency_of_an_ideal_solar_cell_0.5_μm_thick_by_direct_absorption_percent": 17.3}, "ground_state": {"method": "r²SCAN+rVV10", "program": "dft", "energy_above_hull_meV_per_atom": 22, "magnetic_order": "none"}, "notes_on_the_results": {"notes": ["Spin–orbit coupling takes much of HSE06's gap, so this spectrum, which lacks it, may be far from the real one.", "Every transition is moved up by 0.25 eV, which makes the least direct gap 0.70 eV, as in HSE06. The band gap in HSE06 is 0.64 eV, and without phonons nothing is absorbed between the two.", "The transition across r²SCAN+rVV10's least direct gap, at Γ, is forbidden or nearly so: its Kane energy 2|p|²/m is under 0.01 eV. The first transition at that point whose mean Kane energy is 1 eV or more lies 0.12 eV higher.", "Some polarisation reaches 1 per μm at 0.83 eV, and at 1.00 eV all of them do, a spread of 0.17 eV. By axis, it is first reached at 0.83 eV along a, 0.86 eV along b and 1.00 eV along c.", "Up to 8 eV, the mean ε₂, smoothed by 0.1 eV, has a peak of 13 at 3.0 eV.", "Light of 589 nm lies above the direct gap, so the index there is the real part of a complex one, which we haven't tested and which can change fast with the wavelength. The mean index rises by 0.0379 from 656 to 486 nm, for an Abbe number of 61.5, which doesn't count, since the crystal absorbs at or near those wavelengths.", "Sunlight (AM1.5G) offers 61.1 mA/cm² above the band gap of 0.64 eV, of which a film 500 nm thick on a mirror, with no reflection at its front, absorbs 52.0 by direct transitions. With only the radiative loss of a perfect absorber with that gap, a film's efficiency would be 17.3%.", "Spin–orbit coupling, which is left out, narrows the least direct gap by 0.46 eV, and may move the onsets by as much. A solar cell's efficiency could be far from this one.", "Spin–orbit coupling may invert these bands, which would make this spectrum's edge false."]}, "run_times": {"this_property": ["HSE06 single point with band energies (12 atoms, 32 k-points, bands at 7 k-points): 27 s on 32 vCPUs (Intel Xeon).", "r²SCAN+rVV10 single point with independent-particle optics (12 atoms, 72 k-points, 36-point k-mesh for the optics, 158 bands, k·p interpolation between the k-points): 1.7 min on 4 vCPUs (Intel Xeon).", "r²SCAN+rVV10 single point with independent-particle optics (12 atoms, 72 k-points, 1 k-point for the optics, 18 empty bands): 68 s on 4 vCPUs (Intel Xeon).", "Together these used 26 vCPU-minutes."]}}